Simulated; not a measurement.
{"formula": "Ba4MgTa10O30", "space_group": "Imm2", "property": "orbital make-up of the electronic states", "method": {"name": "r²SCAN, with Löwdin's projections of the states", "program": "our DFT code", "known_error": "In our tests on 61 crystals, our DFT code and VASP agreed within 0.05 eV on a centre and 1 point on a share nine times in ten, but another choice of orbitals often changes a share by 10 to 60% of itself, and typically moves a centre by 0.1 eV, or by 0.3 for an early metal's d and 0.7 for a metal's p."}, "notes": ["Our DFT code projects the states on free atoms' orbitals, made orthogonal by Löwdin's method, and our own script averages over energy, so counts and shares are approximate.", "A shell's centre is the mean energy of the middle 80% of its filled states, over all its element's atoms, and its marks are the means around their 10% and 90% points. Its count includes its share of the bonds, so a formally empty shell has one too.", "What a shell has below the lowest energy that is counted, as in the 2s bands of N, O and F, is left out, so its count can be short.", "Energies are from the valence-band top, and states are counted down to −12 eV, or −17 for Ba 5p. A shell may have gaps between its marks, so its centre is a mean and needn't be a level. Weight in a distant band can pull a mark far out, and the centre too.", "The shares of the highest filled and the lowest empty state are means over any states that are degenerate with them. Those within 0.3 eV can differ, since a flatter band nearby can outweigh that state.", "The rest of the states lies in shells that aren't named, such as most elements' outer s, or in no orbital, as between the atoms. Most metals' empty p shells aren't projected on, so their neighbours' counts and shares take in part of that weight.", "The empty d shell of Ba is projected on for the shares, and not for the counts.", "The d shell of Ba is wide enough to take in part of the neighbours' states, so its weight in the filled states can be too high.", "These states are calculated without spin–orbit coupling, which would split Ba 5p and Ta 5d.", "The remaining notes are on the crystal's structure and ground state.", "In a wide-gap oxide of Ti, V, Nb, Ta, Mo or W, the gap in r²SCAN is typically 0 to 15% below the measured edge of absorption, by our tests."], "structure": {"cell": {"a": 7.791, "b": 10.221, "c": 15.199}, "sites": [["Ba", "2a", 0, 0, 0], ["Ba", "2a", 0, 0, 0.4102], ["Ba", "2b", 0, 0.5, 0.4898], ["Ba", "2b", 0, 0.5, 0.8972], ["Mg", "2a", 0, 0, 0.6753], ["Ta", "4c", 0.2509, 0, 0.2012], ["Ta", "8e", 0.2489, 0.3128, 0.072], ["Ta", "8e", 0.2504, 0.3164, 0.3235], ["O", "2a", 0, 0, 0.1827], ["O", "2b", 0, 0.5, 0.721], ["O", "4c", 0.2349, 0, 0.8722], ["O", "4c", 0.2838, 0, 0.5365], ["O", "4d", 0, 0.1396, 0.5711], ["O", "4d", 0, 0.198, 0.8475], ["O", "4d", 0, 0.2948, 0.0791], ["O", "4d", 0, 0.3353, 0.33], ["O", "8e", 0.2124, 0.1343, 0.7039], ["O", "8e", 0.2203, 0.3695, 0.6082], ["O", "8e", 0.2325, 0.2468, 0.4543], ["O", "8e", 0.2296, 0.1302, 0.2969]], "relaxed_in": "r²SCAN", "starting_structure": "a calculated one from the Materials Project"}, "values": {"filled_shells": {"Ba 5p": {"electrons_per_atom": 5.9, "centre_eV": -10.68, "lower_mark_eV": -11.0, "upper_mark_eV": -9.6}, "Ta 5d": {"electrons_per_atom": 2.3, "centre_eV": -3.8, "lower_mark_eV": -5.3, "upper_mark_eV": -1.9}, "O 2p": {"electrons_per_atom": 5.0, "centre_eV": -2.38, "lower_mark_eV": -4.8, "upper_mark_eV": -0.6}}, "shares_within_0.3_eV_of_the_valence_band_top_percent": {"O 2p": 97, "Ba 5d": 1, "Ta 5d": 1, "the rest": 1}, "shares_within_0.3_eV_of_the_conduction_band_bottom_percent": {"Ta 5d": 94, "O 2p": 4, "Ba 5d": 1, "the rest": 1}, "shares_of_the_highest_filled_state_percent": {"O 2p": 98, "Ta 5d": 1, "the rest": 1}, "shares_of_the_lowest_empty_state_percent": {"Ta 5d": 96, "O 2p": 2, "Ba 5d": 1, "the rest": 1}}, "ground_state": {"method": "r²SCAN", "program": "our DFT code", "energy_above_hull_meV_per_atom": 18, "magnetic_order": "none"}, "notes_on_the_results": {"notes": ["The highest energy at which Ba 5p holds most of the states is −10.43 eV, and the next band begins 4.80 eV above that."]}, "run_times": {"this_property": ["Our DFT code, r²SCAN single point with density of states, 2 runs (45 atoms, 4×4×4 k-mesh, 9×9×9 k-mesh for the density of states): 4.2 to 6.2 min each on 16 vCPUs (AMD EPYC).", "Of these, the runs added for the analysis of the shells (methods run: r²SCAN) used 67 vCPU-minutes.", "Of these, the runs added for the analysis of the band edges (methods run: r²SCAN) used 99 vCPU-minutes.", "A calculation may also rest on runs that weren't added for it."]}}